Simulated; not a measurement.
{"formula": "NbCo2Cu", "space_group": "P4/mmm", "property": "relaxed structure and formation energy", "method": {"name": "r²SCAN", "program": "dft", "known_error": "On magnetic metals in our tests, it missed measured formation enthalpies by 0.08 eV per atom and volumes by 2% on average. Its competing phases and elements may have used any of our builds. Put on one zero, their energies agreed within 0.13 meV per atom in nine of ten, but about one magnetic run in fifty ended in another state."}, "notes": ["A learned potential took the relaxation's first steps, and DFT finished it. No distortion of lower symmetry was looked for, except any that an order of spins or orbitals brings, so the crystal may be unstable against one.", "The hull is built from a list of measured and predicted phases of these elements, in the same method. Most of those were relaxed by a learned potential and then loosely by DFT, which in a few left the potential's cell as it was.", "In our tests the cohesive energies of 22 transition metals missed by 0.4 eV per atom on average, and a compound carries its elements' errors in proportion.", "The states at the Fermi level are averaged over about 0.1 eV.", "The formation energy is relative to bcc Nb, ferromagnetic fcc Co (lower in r²SCAN than its usual form) and fcc Cu.", "Our list of phases has no other structure of this formula, so none was compared.", "r²SCAN puts the magnetic metals Cr, Fe and Co too low in energy beside many of their compounds, so one that has been made can seem unstable, most of all where that element is among its competing phases. In our tests, the formation energies of CoSb, Co₂P, Zr₂Co, HfCo₂, FeGe, FeSi and Cr₃Si lay about 0.1 to 0.2 eV per atom above measured ones, but those of Pt's alloys with Cr or Fe (CrPt₃, FePt, FePt₃ and Fe₃Pt) lay about as far below.", "r²SCAN can give a metal moments that are too large, or that the real one lacks, and can choose the wrong order."], "structure": {"cell": {"a": 3.828, "c": 3.344}, "sites": [["Nb", "1a", 0, 0, 0], ["Co", "2e", 0, 0.5, 0.5], ["Cu", "1c", 0.5, 0.5, 0]], "relaxed_in": "r²SCAN", "before_relaxation": {"source": "a calculated one from the Alexandria database", "space_group": "P4/mmm", "cell": {"a": 3.835, "c": 3.403}, "sites": [["Nb", "1a", 0, 0, 0], ["Co", "2e", 0, 0.5, 0.5], ["Cu", "1c", 0.5, 0.5, 0]]}}, "values": {"formation_energy_eV_per_atom": 0.048, "energy_above_hull_meV_per_atom": 112, "cohesive_energy_eV_per_atom": 4.9, "band_gap_eV": 0.0, "states_at_fermi_level_per_eV_per_atom": 0.15, "unenhanced_sommerfeld_coefficient_mJ_per_K2_per_mol_of_atoms": 0.34, "density_g_per_cm3": 9.3, "volume_Å3_per_atom": 12.25, "magnetic_order": "antiferromagnetic", "kind_of_order_is_decided_in_this_method": true, "net_moment_μB_per_formula_unit": 0.0, "dimensions_of_bonding": 3, "is_polar": false, "nearest_neighbours_Å": {"Co–Cu": 2.54, "Nb–Co": 2.54}, "neighbours": {"Nb": "8 Co at 2.54 Å and 4 Cu at 2.71 Å [cuboctahedron]", "Co": "4 Nb at 2.54 Å, 4 Cu at 2.54 Å and 4 Co at 2.71 Å [cuboctahedron]", "Cu": "8 Co at 2.54 Å and 4 Nb at 2.71 Å [cuboctahedron]"}, "shortest_distances_of_other_pairs_Å": {"Nb–Nb": 3.34, "Cu–Cu": 3.34}, "lowest_mixture_of_other_formulas": [{"formula": "NbCo", "space_group": "Pm-3m", "share_of_atoms": 0.5, "formation_energy_eV_per_atom": -0.127, "structure_is_from": "the Materials Project"}, {"formula": "Co", "share_of_atoms": 0.25}, {"formula": "Cu", "share_of_atoms": 0.25}], "energy_above_that_mixture_meV_per_atom": 112}, "notes_on_the_results": {"notes": ["It has no gap, as the valence and conduction bands overlap, by at least 0.49 eV."]}, "run_times": {"relaxation_and_ground_state": ["The learned potential PET-OMat, first guess at the structure, which DFT may not use (4 atoms): 7 s on 4 vCPUs (Intel Xeon).", "r²SCAN single point, 11 runs: from 5 s (4 atoms, 972 k-points, light settings) to 28 s (8 atoms, 448 k-points, spin-polarised, light settings) on 4 vCPUs (AMD EPYC), summing to 2.4 min.", "r²SCAN single point (8 atoms, 2,250 k-points, spin-polarised): 31 s on 16 vCPUs (AMD EPYC).", "r²SCAN relaxation, 2 runs (4 atoms, 768 k-points): 12 s (7 steps) and 13 s (6 steps) on 4 vCPUs (AMD EPYC).", "r²SCAN relaxation, 3 runs: from 9 s (4 atoms, 4,212 k-points, 5 steps) to 19 s (8 atoms, 384 k-points, spin-polarised, 8 steps) on 16 vCPUs (AMD EPYC), summing to 39 s.", "r²SCAN single point with band energies, 4 runs (8 atoms, 2,250 k-points, spin-polarised): from 22 s (bands at 22 k-points) to 32 s (bands at 678 k-points) on 16 vCPUs (AMD EPYC), summing to 1.9 min.", "Together these used 60 vCPU-minutes."]}}